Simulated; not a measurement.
{"formula": "SrCuSeF", "space_group": "P4/nmm", "property": "point defect", "of": {"defect": "Br on Se's site"}, "method": {"name": "HSE06 supercell at one k-point, with the atoms held where r²SCAN left them after a search in PBEsol, and corrected for its size", "program": "VASP 6.6.1, with our DFT code for the band gap and the permittivities, and pydefect 0.10.1 for the correction", "known_error": "Twenty donors' levels were 0.13 eV from measured ones on average, but the eight deeper than 0.1 eV were 0.3 off and the worst 1.2."}, "notes": ["Charges from +1 to −1 were calculated, in a supercell of 64 atoms whose images lie 11.5 Å apart. There, at one mean-value k-point, away from Γ, VASP relaxed nine defect structures with PBEsol, and then, with r²SCAN, the best at each charge that the defect held. A relaxation stops, often at its first step in the second functional, once it is predicted to gain under 4 meV more in the first or 8 meV in the second, and that gain is counted. One that runs out of steps may have up to 50 meV left. The size correction (after Kumagai and Oba) uses a static permittivity of 11.5 to 12.7 by axis.", "Only the nearest neighbours are listed, so longer bonds may be left out.", "The remaining notes are on the crystal's structure and ground state.", "r²SCAN puts Cu's and Ag's filled d levels too high, so such a compound's gap is typically 0.6 to 1.1 eV too narrow, and can close."], "caution": "Some of these results are doubtful; see the notes after them.", "structure": {"origin_choice": 2, "cell": {"a": 4.05, "c": 8.846}, "sites": [["Sr", "2c", 0.25, 0.25, 0.3392], ["Cu", "2a", 0.75, 0.25, 0], ["Se", "2c", 0.25, 0.25, 0.8318], ["F", "2b", 0.75, 0.25, 0.5]], "relaxed_in": "r²SCAN", "starting_structure": "a calculated one from the Materials Project"}, "values": {"host_band_gap_eV": 2.49, "stable_charges": [1, -1], "transition_levels": [{"charges": "+1/-1", "above_valence_band_eV": 2.1, "below_conduction_band_eV": 0.38}]}, "ground_state": {"method": "r²SCAN", "program": "our DFT code", "energy_above_hull_meV_per_atom": 0, "magnetic_order": "none"}, "notes_on_the_results": {"notes": ["VASP then ran HSE06 on three of the defect's structures and on the perfect cell, with the atoms held. Those are the states that were stable in r²SCAN or might become so, and the hybrid hasn't tested any other charge. The valence-band top is the perfect cell's highest level, moved by r²SCAN's step from its k-point to the true top, and the gap of 2.5 eV is HSE06's by our DFT code.", "As the Fermi level rises through the gap, the defect's charge goes from +1 to −1. (+1/−1) lies 2.10 eV above the valence-band top and 0.38 eV below the conduction-band bottom. It takes more than one electron at once (negative U), and there the charge 0 lies 0.36 eV higher by a hydrogen-like estimate.", "Counting from the valence-band top, the study from r²SCAN's energies, in the same gap, has (+1/−1) at 2.04 eV.", "At a charge of +1, it has 4 Cu at 3.03 to 3.08 Å, 4 Sr at 3.25 Å and 4 F at 3.49 Å, where Se had 4 Cu at 2.51 Å, 4 Sr at 3.24 Å and 4 F at 3.57 Å. At a charge of −1, it has 5 Sr at 2.97 to 3.38 Å, 4 F at 2.99 Å and 4 Cu at 3.06 to 3.30 Å, where Se had 4 Cu at 2.51 Å and 4 Sr at 3.24 Å, and lies 0.9 Å off the site, and 2 Cu atoms have moved 0.9 to 1.0 Å off their sites.", "HSE06 often makes so wide a gap too narrow, by a few tenths of an eV or, in the widest, by over 2 eV, so levels may lie further from one edge or both than is given, and one just inside the true gap may be missed."]}, "run_times": {"this_property": ["Our DFT code, r²SCAN single point (8 atoms, 64 k-points): 6 s on 4 vCPUs (AMD EPYC).", "Our DFT code, HSE06 single point (8 atoms, 64 k-points): 15 s on 16 vCPUs (AMD EPYC).", "Our DFT code, r²SCAN single point with band energies (8 atoms, 128 k-points, bands at 4 k-points): 8 s on 4 vCPUs (AMD EPYC).", "Our DFT code, r²SCAN DFPT Γ-point phonons, permittivity and Born charges with their ground state (8 atoms, 100 k-points, further k-points of its own for the field's response): 36 s on 16 vCPUs (AMD EPYC).", "pydefect, finite-size charge corrections, 10 runs: 2 to 4 s each on 4 vCPUs, summing to 27 s.", "Its runs, timed or not, include those on the perfect crystal, and the semilocal search for the defect's structures."]}}